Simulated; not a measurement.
{"formula": "AgScO2", "space_group": "P6_3/mmc", "property": "infrared spectrum", "method": {"name": "r²SCAN, from the harmonic vibrations at Γ and the Born charges", "program": "dft", "known_error": "In our tests of r²SCAN on 200 measured infrared and Raman lines of 41 crystals, half of the frequencies were within 1.6% and nine in ten within 7%, soft ones worst, but no intensity was compared with a measurement."}, "notes": ["By symmetry, the optical modes are A1g + E1g + 2E2g, seen in Raman spectra alone; 2A2u + 2E1u, seen in infrared spectra alone; and 2B1g + 2B2u + 2E2u, seen in neither.", "Only a few kinds of bond are examined in naming a mode's motion, so it may also stretch others.", "The lines are at their harmonic, transverse frequencies. Stability away from Γ wasn't calculated. Intensities are areas, averaged over directions and for a mole of the formula as it's written. A relative one has the largest as 100, and is null where symmetry forbids the line. Brackets give the direction of the field that is absorbed. Only the main shares of the kinetic energy are given.", "The remaining notes are on the crystal's structure and ground state.", "r²SCAN puts Cu's and Ag's filled d levels too high, so such a compound's gap is typically 0.8 to 1.5 eV too narrow, and can close."], "structure": {"cell": {"a": 3.204, "c": 12.401}, "sites": [["Ag", "2c", "1/3", "2/3", 0.25], ["Sc", "2a", 0, 0, 0], ["O", "4f", "1/3", "2/3", 0.0826]], "relaxed_in": "r²SCAN", "starting_structure": "a calculated one from the Materials Project"}, "values": {"infrared_active_lines": 4, "strongest_line_cm-1": 344, "its_intensity_km_per_mol": 2224, "total_intensity_km_per_mol": 3250, "highest_polar_longitudinal_frequency_cm-1": 689, "lines": [{"frequency_cm-1": 36, "symmetry": "E2u", "relative_intensity": null, "raman_active": false, "kinetic_energy": "Sc 60%, O 40%"}, {"frequency_cm-1": 62, "symmetry": "E2g", "relative_intensity": null, "raman_active": true, "kinetic_energy": "Ag 100%"}, {"frequency_cm-1": 93, "symmetry": "E1u (⊥ c)", "relative_intensity": 0, "raman_active": false, "kinetic_energy": "Ag 41%, Sc 40%, O 19%"}, {"frequency_cm-1": 177, "symmetry": "B1g", "relative_intensity": null, "raman_active": false, "kinetic_energy": "Ag 94%"}, {"frequency_cm-1": 238, "symmetry": "B2u", "relative_intensity": null, "raman_active": false, "kinetic_energy": "Sc 78%, O 22%"}, {"frequency_cm-1": 310, "symmetry": "A2u (∥ c)", "relative_intensity": 0, "raman_active": false, "kinetic_energy": "Sc 62%, Ag 36%"}, {"frequency_cm-1": 334, "symmetry": "E2u", "relative_intensity": null, "raman_active": false, "kinetic_energy": "O 60%, Sc 40%", "motion": "stretches Sc–O"}, {"frequency_cm-1": 344, "symmetry": "E1u (⊥ c)", "relative_intensity": 100, "raman_active": false, "kinetic_energy": "O 64%, Sc 36%", "motion": "stretches Sc–O"}, {"frequency_cm-1": 389, "symmetry": "E1g", "relative_intensity": null, "raman_active": true, "kinetic_energy": "O 100%", "motion": "stretches Sc–O"}, {"frequency_cm-1": 399, "symmetry": "E2g", "relative_intensity": null, "raman_active": true, "kinetic_energy": "O 100%", "motion": "stretches Sc–O"}, {"frequency_cm-1": 540, "symmetry": "A2u (∥ c)", "relative_intensity": 45, "raman_active": false, "kinetic_energy": "O 80%", "motion": "stretches Ag–O and Sc–O"}, {"frequency_cm-1": 640, "symmetry": "A1g", "relative_intensity": null, "raman_active": true, "kinetic_energy": "O 100%", "motion": "stretches Ag–O"}, {"frequency_cm-1": 664, "symmetry": "B2u", "relative_intensity": null, "raman_active": false, "kinetic_energy": "O 78%, Sc 22%", "motion": "stretches Sc–O and Ag–O"}, {"frequency_cm-1": 674, "symmetry": "B1g", "relative_intensity": null, "raman_active": false, "kinetic_energy": "O 94%", "motion": "stretches Ag–O"}]}, "ground_state": {"method": "r²SCAN", "program": "dft", "energy_above_hull_meV_per_atom": 0, "magnetic_order": "none"}, "notes_on_the_results": {"notes": ["The Born charges, as means over directions and each element's atoms, are 0.97 for Ag, 3.93 for Sc and −2.45 for O. A line's dipole needn't follow from the mean Born charges, since their principal values run from 0.54 to 1.82 for Ag."]}, "run_times": {"this_property": ["r²SCAN DFPT Γ-point phonons, permittivity and Born charges with their ground state (8 atoms, 98 k-points, further k-points of its own for the field's response): 75 s on 4 vCPUs (Intel Xeon)."]}}